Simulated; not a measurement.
{"formula": "Ti6ZnSn", "space_group": "P-6m2", "property": "relaxed structure and formation energy", "method": {"name": "r²SCAN", "program": "dft", "known_error": "On alloys and other crystals with few anions or none in our tests, it missed measured formation enthalpies by 0.05 eV per atom and volumes by 1.5% on average. Its competing phases and elements may have used any of our builds. Put on one zero, their energies agreed within 0.13 meV per atom in nine of ten, but about one magnetic run in fifty ended in another state."}, "notes": ["A learned potential took the relaxation's first steps, and DFT finished it. No distortion of lower symmetry was looked for, except any that an order of spins or orbitals brings, so the crystal may be unstable against one.", "The values with spin–orbit coupling rest on a further run, with no atom moved and the spins started along c. All the others leave it out.", "The hull is built from a list of measured and predicted phases of these elements, in the same method. Most of those were relaxed by a learned potential and then loosely by DFT, which in a few left the potential's cell as it was.", "In our tests the cohesive energies of 22 transition metals missed by 0.4 eV per atom on average, and a compound carries its elements' errors in proportion.", "The states at the Fermi level are averaged over about 0.1 eV.", "A label such as Ti1 counts that element's sites, in the structure's order.", "The formation energy is relative to ω-Ti (lower in r²SCAN than its usual form), hcp Zn and grey Sn.", "r²SCAN puts grey tin, the reference for Sn, about 0.1 eV per atom too far below white tin, the metal (against the real difference in Mehl et al., arXiv:2010.07168). So a metal's formation energy can be about 0.1 eV too high for each Sn atom, as our fit to measured intermetallics also finds, with a wide scatter. That changes its energy above the hull only where elemental Sn is a competing phase."], "caution": "Some of these results are doubtful; see the notes after them.", "values": {"formation_energy_eV_per_atom": -0.209, "energy_above_hull_meV_per_atom": 30, "cohesive_energy_eV_per_atom": 4.31, "band_gap_eV": 0.0, "states_at_fermi_level_per_eV_per_atom": 0.44, "unenhanced_sommerfeld_coefficient_mJ_per_K2_per_mol_of_atoms": 1.03, "density_g_per_cm3": 5.71, "volume_Å3_per_atom": 17.15, "magnetic_order": "ferrimagnetic", "kind_of_order_is_decided_in_this_method": false, "net_moment_μB_per_formula_unit": 0.07, "formation_energy_with_spin_orbit_eV_per_atom": -0.209, "band_gap_with_spin_orbit_eV": 0.0, "states_at_fermi_level_with_spin_orbit_per_eV_per_atom": 0.44, "dimensions_of_bonding": 3, "is_polar": false, "nearest_neighbours_Å": {"Ti–Ti": 2.86, "Ti–Zn": 2.88, "Ti–Sn": 2.89}, "neighbours": {"Ti1": "8 Ti (2 at 2.89 and 6 at 2.90 Å), 2 Sn at 2.89 Å and 2 Zn at 2.89 Å [anticuboctahedron]", "Ti2": "8 Ti (2 at 2.86, 4 at 2.90 and 2 at 2.93 Å), 2 Zn at 2.88 Å and 2 Sn at 2.89 Å [anticuboctahedron]", "Zn": "12 Ti (6 at 2.88 and 6 at 2.89 Å) [anticuboctahedron]", "Sn": "12 Ti at 2.89 Å [anticuboctahedron]"}, "lowest_mixture_of_other_formulas": [{"formula": "Ti3Sn", "space_group": "Pm-3n", "share_of_atoms": 0.5, "formation_energy_eV_per_atom": -0.344, "structure_is_by_analogy": true}, {"formula": "Ti2Zn", "space_group": "I4/mmm", "share_of_atoms": 0.375, "formation_energy_eV_per_atom": -0.18, "structure_is_from": "the Materials Project"}, {"formula": "Ti", "share_of_atoms": 0.125}], "energy_above_that_mixture_meV_per_atom": 30}, "structure": {"cell": {"a": 5.79, "c": 4.725}, "sites": [["Ti", "3j", 0.4999, 0.5001, 0], ["Ti", "3k", 0.8354, 0.1646, 0.5], ["Zn", "1a", 0, 0, 0], ["Sn", "1d", "1/3", "2/3", 0.5]], "relaxed_in": "r²SCAN", "before_relaxation": {"source": "a calculated one from the Alexandria database", "space_group": "P-6m2", "cell": {"a": 5.8, "c": 4.722}, "sites": [["Ti", "3j", 0.5, 0.5, 0], ["Ti", "3k", 0.8342, 0.1658, 0.5], ["Zn", "1a", 0, 0, 0], ["Sn", "1d", "1/3", "2/3", 0.5]]}}, "notes_on_the_results": {"notes": ["Another order lies about as low in the rougher runs, and the net moment is small, so the kind of order isn't decided.", "Another structure of this formula, one from OQMD in space group Pm-3, lies 5 meV per atom above the crystal, which counts as a tie, and has nearly the same volume.", "DFT often gives a metal weak moments that the real one lacks, so this one's may not be real."]}, "run_times": {"relaxation_and_ground_state": ["The learned potential PET-MAD, first guess at the structure, which DFT may not use (8 atoms): 11 s on 4 vCPUs (AMD EPYC).", "r²SCAN single point (8 atoms, 80 k-points, spin-polarised): 1.7 min on 4 vCPUs (AMD EPYC).", "r²SCAN relaxation, 2 runs (spin-polarised): 16 s (8 atoms, 392 k-points, 4 steps) and 62 s (16 atoms, 144 k-points, 7 steps) on 16 vCPUs (AMD EPYC).", "r²SCAN relaxation (8 atoms, 392 k-points, 5 steps): 23 s on 4 vCPUs (Intel Xeon).", "r²SCAN single point, 12 runs (8 atoms): from 10 s (288 k-points, light settings) to 70 s (288 k-points, spin-polarised, light settings) on 4 vCPUs, summing to 8.7 min.", "r²SCAN single point, 6 runs (spin-polarised): from 11 s (16 atoms, 144 k-points, light settings) to 54 s (16 atoms, 550 k-points) on 16 vCPUs (AMD EPYC), summing to 2.8 min.", "r²SCAN single point with band energies (8 atoms, 1,100 k-points, bands at 152 k-points, spin-polarised): 19 s on 16 vCPUs (AMD EPYC).", "r²SCAN single point with density of states (8 atoms, 150 k-points, 1,200-point k-mesh for the density of states, spin-polarised): 46 s on 4 vCPUs (Intel Xeon).", "r²SCAN+SOC single point with density of states (8 atoms, 150 k-points, 1,200-point k-mesh for the density of states): 22 s on 16 vCPUs (AMD EPYC).", "Together these used 2.0 vCPU-hours."]}}